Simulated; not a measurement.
{"formula": "CoTiO3", "space_group": "R-3", "property": "a calculation that gave no result", "of": "relaxed structure and ground state", "method": {"name": "r²SCAN", "program": "ABINIT 10.8.3", "in_general": "The crystal is relaxed with density functional theory in ABINIT, a plane-wave PAW code, using r²SCAN, a meta-GGA functional, with spin. DFT starts from a learned potential's guess (PET-MAD or PET-OMat) where that lies near the starting structure, and from the starting structure too where the guess goes far. A few collinear magnetic orders are tried wherever a moment survives, and the relaxation keeps the starting symmetry unless such an order lowers it. All this is at 0 K, for perfectly ordered crystals, without zero-point energy, spin–orbit coupling, a Hubbard U or long-range dispersion forces. ABINIT's PAW files are the JTH set, which was made with PBE."}, "notes": ["Its times may leave out other runs that it had begun."], "structure": {"relaxed_in": null, "starting_structure": "a measured one from the Crystallography Open Database", "before_relaxation": {"space_group": "R-3", "cell": {"a": 5.065, "c": 13.92}, "sites": [["Co", "6c", 0, 0, 0.1451], ["Ti", "6c", 0, 0, 0.3535], ["O", "18f", 0.0203, 0.3777, 0.9217]]}}, "notes_on_the_results": {"notes": ["It was stopped before it finished."]}, "run_times": {"this_calculation": ["ABINIT, r²SCAN single point, 21 runs: from 58 s (10 atoms, 50 k-points, light settings) to 6.9 h (20 atoms, 256 k-points, spin-polarised) on 16 vCPUs, summing to 46 h.", "The learned potential PET-OMat, finite-difference Hessian to precondition DFT's relaxation, 5 runs: from 8 s to 10 s (both of those: 20 atoms) on 4 vCPUs (AMD EPYC), summing to 45 s.", "ABINIT, r²SCAN relaxation, 6 runs (spin-polarised): from 11 min (10 atoms, 448 k-points, 1 step) to 4.8 h (20 atoms, 32 k-points, 2 steps) on 16 vCPUs, summing to 14 h.", "ABINIT, r²SCAN single point, unfinished (20 atoms, 108 k-points, spin-polarised): 8.0 h on 16 vCPUs (AMD EPYC).", "ABINIT, r²SCAN single point with band energies, unfinished (20 atoms, 256 k-points, spin-polarised): 8.0 h on 16 vCPUs (AMD EPYC).", "Together these used 1202 vCPU-hours."]}}